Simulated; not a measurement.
{"material": "amorphous SiO₂/largely crystalline HfO₂ with an oxide layer of 75% Nd and 25% Dy", "family": "dipole layers between amorphous silica and largely crystalline hafnia", "design": {"dopant": "Dy", "codopant": "Nd", "share": 75}, "added_cations_1e14_per_cm2": {"Dy": 1.81, "Nd": 5.44}, "method": "Learned potentials made this structure. NEP89 quenched the two films, and PET-MAD relaxed them, and then, with every mass set to 25 u, melted the middle of the stack at 5000 K, held it at 3200 K for 4.5 ps, cooled it to 1400 K in 9 ps and then to 100 K, and relaxed it. r²SCAN in our DFT code at 500 eV (PAW, Γ point, dipole correction) then relaxed it for up to 12 steps, towards 0.12 eV/Å. Atoms tagged 0 stayed where the potentials put them, and those tagged 2 moved as one body. The undoped stacks' and crystalline oxides' values were calculated beforehand in our DFT code, with the same PAW files. A threshold shift is the vacuum step of a blank, which is the same stack with a layer of HfO₂, less this stack's. The learned potential is poor for open 4f shells, so it melted Y in place of Dy, and only the DFT relaxation tells the two apart. There Dy is trivalent, with its 4f electrons held in the core, so their levels are left out of the gap. The learned potential is poor for open 4f shells, so it melted La in place of Nd, and only the DFT relaxation tells the two apart. There Nd is trivalent, with its 4f electrons held in the core, so their levels are left out of the gap.", "check_against_measurements": "This method missed its check: for six elements, differences between mean shifts were 0.32 V off, where 0.25 was allowed and predicting no change gives 0.44. That supports a large change's direction, and not its size. The other quantities are unchecked. Measured with Dy alone, in other stacks: about −0.25 V from a 1 nm cap, of which an unknown share reached the interface (Van Elshocht et al., Journal of Vacuum Science and Technology B 27, 209, 2009). No measured shift was compared for Nd.", "limits": "There is no silicon channel, gate metal or fixed charge, and the layer was put at the interface by hand. The potentials have no explicit long-range electrostatics. PET-MAD's energies favour large dipoles more than r²SCAN's do, so it probably exaggerates differences between layers. The slab's free faces can set its gap. The melt's height is fixed by an assumed volume for each oxide, which the added thickness mostly repeats.", "note": "This is one small glass. Its step scatters from glass to glass by 0.6 to 1.2 V, depending on the layer, so only the mean of many is a prediction. A state's shares are as our DFT code divides it among the atoms, and another division would give other shares.", "caution": "Some of these results are doubtful; see the notes after them.", "zero_of_the_shifts": "The blank only adds HfO₂ to HfO₂, which should shift nothing, yet its vacuum step lies 0.26 ± 0.05 V from that of the stack with no layer, for an unknown cause. So the zero of these shifts is unsure by about that much, and those from the blank were mostly more negative than the measured ones.", "threshold_shift_of_all_cells_V": {"mean": -0.584, "standard_error": 0.072, "cells": 128, "mean_from_the_stack_with_no_layer": -0.319}, "r2SCAN": {"vacuum_step_hafnia_less_silica_eV": 0.272, "slab_gap_eV": 3.933, "highest_filled_state_shares": {"Si": 0.0, "O": 0.96, "Hf": 0.04, "Dy": 0.0, "Nd": 0.0}, "lowest_empty_state_shares": {"Si": 0.18, "O": 0.68, "Hf": 0.01, "Dy": 0.03, "Nd": 0.1}, "threshold_shift_V": -1.798, "largest_force_left_eV_per_angstrom": 0.791, "dopants": {"Dy": {"effective_coordination_number": 4.48, "oxygen_bond_angstrom": 2.229, "share_of_its_oxygens_on_Si": 0.67, "share_of_its_oxygens_on_Hf": 0.33}, "Nd": {"effective_coordination_number": 5.09, "oxygen_bond_angstrom": 2.362, "share_of_its_oxygens_on_Si": 0.64, "share_of_its_oxygens_on_Hf": 0.36}}, "Si_O_Si_bridges": 39, "oxygens_on_one_Si": 18, "O_O_bonds": 0}, "structure_from_the_learned_potentials": {"cell_angstrom": [10.5, 10.5, 30.0], "elements": "Si Si O O Si O Si O Si Si O O O O O O Si O O Si O O Si O O O O O Si O O O O Si O O Si Si O O Si O Si Si O O Si Si O O O O O O Si O O O O O O O Si O O Si O Si Si O O Si O O O Hf Hf O Hf Hf O Hf Hf O O O O O O Hf O O O O O O O O O Hf Hf O O O Hf Hf O O O Hf O O O O Hf O Hf O O Hf Hf O Hf Hf Hf Hf O O O O O Hf O Hf O O O O O Hf O O O Hf Dy Dy O O O O O O O Nd O O O O Nd O Nd Nd Nd Nd", "tags": "10101111000111100010000110110000000110011110001110101001110001100001000111221222111212212211122122212112111212222121112212112121112222112121112211111111111111111111", "positions_angstrom": [[10.304, 5.072, 11.314], [3.743, 7.962, 6.483], [0.028, 5.906, 16.977], [6.683, 7.696, 8.378], [9.143, 5.65, 16.104], [1.327, 7.912, 9.813], [1.357, 0.422, 17.319], [2.716, 5.624, 9.568], [7.82, 4.75, 7.536], [2.595, 2.684, 7.813], [5.491, 1.182, 6.65], [0.413, 1.112, 11.05], [2.776, 5.494, 14.256], [1.625, 0.692, 18.953], [5.918, 9.8, 10.727], [7.615, 5.301, 9.055], [2.109, 6.927, 8.793], [10.08, 1.79, 8.649], [6.327, 6.942, 10.793], [6.416, 6.373, 9.263], [4.412, 10.348, 8.612], [3.906, 3.559, 8.132], [4.159, 0.345, 7.075], [9.022, 0.462, 12.692], [4.751, 10.423, 14.678], [9.396, 4.462, 7.373], [5.642, 2.796, 12.894], [4.442, 1.448, 10.981], [6.806, 7.455, 6.767], [1.114, 6.364, 7.661], [6.284, 1.548, 9.146], [2.072, 2.208, 9.249], [2.573, 7.153, 5.631], [4.028, 4.717, 9.253], [5.128, 5.672, 8.6], [0.139, 3.71, 10.444], [10.177, 7.952, 9.865], [6.64, 1.864, 7.581], [7.368, 5.939, 6.511], [1.204, 5.412, 12.17], [10.245, 10.308, 11.865], [9.085, 4.782, 12.337], [3.855, 9.778, 15.837], [9.496, 8.738, 6.839], [3.752, 9.564, 6.183], [1.523, 3.654, 7.139], [4.506, 2.929, 11.76], [0.55, 2.21, 9.878], [4.667, 4.075, 10.595], [0.493, 5.216, 5.443], [8.884, 6.769, 14.921], [6.892, 3.44, 7.304], [1.07, 3.401, 13.987], [9.544, 8.254, 8.4], [1.056, 6.641, 6.069], [9.876, 6.457, 10.506], [6.749, 8.427, 12.816], [9.679, 9.156, 10.804], [3.296, 7.754, 8.048], [2.926, 1.389, 6.922], [8.011, 1.134, 7.183], [0.9, 9.55, 12.692], [2.038, 4.42, 13.272], [10.473, 7.84, 5.886], [5.292, 7.533, 6.151], [9.605, 1.288, 7.155], [10.063, 10.273, 6.773], [5.227, 0.524, 9.869], [0.107, 3.94, 6.435], [7.954, 8.522, 6.296], [10.096, 2.412, 6.047], [5.746, 8.35, 11.542], [4.673, 5.851, 17.003], [1.042, 9.23, 20.876], [1.882, 4.021, 22.74], [8.602, 0.52, 24.122], [5.148, 2.336, 19.104], [4.601, 7.525, 22.546], [3.355, 0.522, 24.131], [6.016, 2.271, 23.021], [0.717, 9.421, 17.368], [10.302, 9.138, 19.267], [10.495, 2.272, 19.216], [9.853, 4.024, 22.535], [8.882, 2.285, 20.668], [9.852, 0.523, 22.539], [4.651, 2.275, 24.497], [6.142, 5.814, 14.565], [4.601, 0.526, 22.543], [0.769, 5.772, 23.021], [9.433, 0.478, 19.041], [8.766, 5.733, 20.568], [6.251, 9.301, 20.74], [9.85, 7.523, 22.536], [1.882, 7.524, 22.741], [7.719, 1.702, 14.943], [9.9, 2.274, 24.495], [7.46, 9.273, 24.545], [7.459, 5.768, 24.55], [4.943, 9.119, 19.162], [6.016, 9.272, 23.023], [1.006, 5.764, 20.922], [3.549, 5.755, 20.705], [2.209, 2.272, 24.557], [7.676, 7.507, 20.389], [7.803, 0.587, 20.423], [1.186, 7.33, 18.975], [2.21, 9.272, 24.556], [4.233, 0.494, 19.081], [3.354, 7.522, 24.133], [7.131, 0.522, 22.73], [4.601, 4.029, 22.546], [1.881, 0.522, 22.743], [3.528, 9.183, 20.664], [0.769, 2.272, 23.025], [3.649, 2.32, 20.674], [5.01, 5.676, 19.207], [7.842, 5.718, 17.082], [9.901, 9.268, 24.496], [8.605, 7.518, 24.122], [7.762, 3.973, 20.539], [7.458, 2.269, 24.544], [2.738, 0.563, 20.634], [2.423, 7.448, 20.578], [0.768, 9.271, 23.024], [10.262, 5.682, 19.149], [7.132, 4.022, 22.731], [8.708, 9.239, 20.667], [4.84, 9.075, 16.986], [6.471, 4.063, 19.016], [7.128, 7.52, 22.738], [3.354, 4.022, 24.132], [9.9, 5.769, 24.492], [8.604, 4.019, 24.12], [1.179, 4.061, 19.006], [1.141, 2.236, 20.924], [4.651, 5.773, 24.507], [5.43, 2.762, 16.942], [2.208, 5.772, 24.552], [2.505, 4.01, 20.512], [6.836, 1.056, 18.723], [6.267, 5.84, 20.888], [4.653, 9.274, 24.502], [6.014, 5.77, 23.029], [7.672, 6.383, 13.216], [6.336, 7.086, 16.453], [0.368, 1.698, 17.112], [3.735, 7.441, 18.899], [2.964, 8.489, 15.248], [9.063, 4.138, 15.488], [9.15, 7.527, 18.909], [4.201, 8.138, 11.879], [2.76, 0.344, 16.474], [6.572, 0.52, 13.46], [6.327, 2.275, 20.912], [9.177, 3.856, 18.8], [3.879, 4.024, 18.924], [3.165, 3.459, 12.539], [7.755, 2.688, 17.035], [6.341, 7.484, 18.787], [2.288, 6.977, 16.938], [9.493, 2.682, 13.744], [4.766, 4.103, 15.243], [2.336, 7.864, 13.022]]}, "structure_after_r2SCAN": {"cell_angstrom": [10.5, 10.5, 30.0], "elements": "Si Si O O Si O Si O Si Si O O O O O O Si O O Si O O Si O O O O O Si O O O O Si O O Si Si O O Si O Si Si O O Si Si O O O O O O Si O O O O O O O Si O O Si O Si Si O O Si O O O Hf Hf O Hf Hf O Hf Hf O O O O O O Hf O O O O O O O O O Hf Hf O O O Hf Hf O O O Hf O O O O Hf O Hf O O Hf Hf O Hf Hf Hf Hf O O O O O Hf O Hf O O O O O Hf O O O Hf Dy Dy O O O O O O O Nd O O O O Nd O Nd Nd Nd Nd", "tags": "10101111000111100010000110110000000110011110001110101001110001100001000111221222111212212211122122212112111212222121112212112121112222112121112211111111111111111111", "positions_angstrom": [[10.15, 5.016, 11.178], [3.743, 7.962, 6.483], [-0.207, 5.731, 16.454], [6.683, 7.696, 8.378], [8.885, 5.467, 15.649], [1.316, 7.885, 9.836], [1.178, 0.223, 16.725], [2.72, 5.625, 9.562], [7.82, 4.75, 7.536], [2.595, 2.684, 7.813], [5.491, 1.182, 6.65], [0.416, 1.082, 11.011], [2.554, 5.618, 14.051], [1.336, 0.697, 18.312], [5.908, 9.843, 10.735], [7.615, 5.301, 9.055], [2.109, 6.927, 8.793], [10.08, 1.79, 8.649], [6.356, 6.954, 10.782], [6.416, 6.373, 9.263], [4.412, 10.348, 8.612], [3.906, 3.559, 8.132], [4.159, 0.345, 7.075], [9.008, 0.426, 12.642], [4.557, 10.319, 14.146], [9.396, 4.462, 7.373], [5.445, 2.712, 12.881], [4.332, 1.463, 10.882], [6.806, 7.455, 6.767], [1.114, 6.364, 7.661], [6.284, 1.548, 9.146], [2.072, 2.208, 9.249], [2.573, 7.153, 5.631], [4.028, 4.717, 9.253], [5.128, 5.672, 8.6], [0.145, 3.712, 10.322], [10.152, 7.926, 9.85], [6.64, 1.864, 7.581], [7.368, 5.939, 6.511], [1.035, 5.467, 12.017], [10.227, 10.289, 11.809], [8.898, 4.709, 12.084], [3.732, 9.649, 15.326], [9.496, 8.738, 6.839], [3.752, 9.564, 6.183], [1.523, 3.654, 7.139], [4.392, 2.913, 11.691], [0.55, 2.204, 9.871], [4.708, 4.074, 10.572], [0.493, 5.216, 5.443], [8.522, 6.674, 14.596], [6.892, 3.44, 7.304], [1.019, 3.442, 13.871], [9.544, 8.254, 8.4], [1.056, 6.641, 6.069], [9.787, 6.429, 10.366], [6.521, 8.403, 12.845], [9.651, 9.126, 10.779], [3.296, 7.754, 8.048], [2.926, 1.389, 6.922], [8.011, 1.134, 7.183], [0.878, 9.556, 12.652], [1.858, 4.492, 13.094], [10.473, 7.84, 5.886], [5.292, 7.533, 6.151], [9.605, 1.288, 7.155], [10.063, 10.273, 6.773], [5.205, 0.54, 9.858], [0.107, 3.94, 6.435], [7.954, 8.522, 6.296], [10.096, 2.412, 6.047], [5.65, 8.362, 11.495], [4.389, 5.737, 16.499], [0.74, 9.122, 20.247], [1.551, 3.863, 22.148], [8.27, 0.362, 23.53], [4.804, 2.171, 18.551], [4.269, 7.367, 21.955], [3.024, 0.364, 23.54], [5.685, 2.113, 22.429], [0.568, 9.222, 16.827], [9.995, 8.943, 18.651], [10.146, 2.091, 18.724], [9.521, 3.866, 21.944], [8.578, 2.107, 20.128], [9.52, 0.365, 21.948], [4.32, 2.117, 23.906], [5.911, 5.537, 14.166], [4.27, 0.368, 21.952], [0.437, 5.614, 22.43], [9.162, 0.316, 18.423], [8.461, 5.568, 19.991], [5.964, 9.168, 20.157], [9.518, 7.365, 21.945], [1.55, 7.366, 22.15], [7.662, 1.387, 14.906], [9.568, 2.116, 23.904], [7.128, 9.115, 23.954], [7.127, 5.61, 23.959], [4.662, 8.963, 18.596], [5.684, 9.114, 22.432], [0.694, 5.584, 20.336], [3.227, 5.618, 20.13], [1.877, 2.114, 23.965], [7.385, 7.341, 19.821], [7.484, 0.426, 19.817], [0.878, 7.15, 18.415], [1.878, 9.114, 23.964], [3.919, 0.324, 18.521], [3.022, 7.364, 23.542], [6.799, 0.364, 22.138], [4.27, 3.871, 21.954], [1.55, 0.364, 22.152], [3.23, 9.027, 20.099], [0.437, 2.114, 22.433], [3.309, 2.157, 20.112], [4.694, 5.528, 18.654], [7.577, 5.439, 16.643], [9.569, 9.11, 23.904], [8.273, 7.36, 23.531], [7.449, 3.816, 20.011], [7.126, 2.111, 23.953], [2.414, 0.393, 20.042], [2.12, 7.305, 20.001], [0.436, 9.113, 22.433], [9.971, 5.511, 18.591], [6.8, 3.864, 22.139], [8.42, 9.082, 20.046], [4.737, 8.972, 16.457], [6.131, 3.924, 18.504], [6.796, 7.362, 22.146], [3.022, 3.864, 23.541], [9.568, 5.611, 23.901], [8.273, 3.861, 23.529], [0.849, 3.849, 18.43], [0.804, 2.066, 20.358], [4.319, 5.615, 23.916], [5.02, 2.642, 16.453], [1.876, 5.614, 23.961], [2.183, 3.859, 19.934], [6.555, 0.985, 18.151], [5.965, 5.691, 20.324], [4.321, 9.116, 23.91], [5.682, 5.612, 22.437], [7.44, 6.134, 12.85], [6.145, 6.918, 15.924], [0.141, 1.379, 16.224], [3.425, 7.317, 18.314], [2.844, 8.339, 14.805], [8.835, 3.966, 15.021], [8.842, 7.347, 18.314], [4.086, 8.07, 11.498], [2.606, 0.184, 15.95], [6.535, 0.498, 13.301], [6.011, 2.115, 20.344], [8.858, 3.66, 18.271], [3.548, 3.883, 18.378], [3.05, 3.565, 12.383], [7.294, 2.879, 16.594], [6.054, 7.31, 18.235], [2.062, 6.821, 16.389], [9.798, 2.028, 14.253], [4.376, 4.017, 14.803], [2.242, 7.768, 12.658]]}, "notes_on_the_results": {"known_limit": "Where our DFT code holds a lanthanide's 4f shell in the core, it uses pslibrary's PAW files with an added f projector. That projector was set by agreement with VASP, so a repeat in VASP isn't wholly independent. "}, "run_times": ["melt and quench of 2 cells with the learned potential PET-MAD, 64 runs (164 atoms): 2,217 to 6,336 s each on 4 vCPUs (AMD EPYC, Intel Xeon).", "r²SCAN relaxation in our DFT code, 128 runs (164 atoms): 153 to 1,060 s each on 16 vCPUs (AMD EPYC, Intel Xeon).", "HSE06 single point in our DFT code, 4 runs (164 atoms): 430 to 1,171 s each on 16 vCPUs (AMD EPYC, Intel Xeon)."]}